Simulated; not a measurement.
{"formula": "YIr2Ge2", "space_group": "I4/mmm", "property": "optical response and colour of a metal", "method": {"name": "r²SCAN", "program": "dft", "known_error": "In our tests on 21 metals, its reflectance near 633 nm missed the measured one by 4 percentage points in the median, but by 19 to 28 in copper, TiN and AuAl₂, and in an earlier test by 38 in VN."}, "notes": ["The spectrum is that of independent particles, without local fields or spin–orbit coupling. The free electrons' damping isn't calculated, but taken as 0.1 eV. The transitions between bands are smeared by 0.1 eV, and their lifetimes, which would smooth peaks and dips, are left out.", "A reflectance is a flat surface's at normal incidence, and the colour is that of its mirror reflection in daylight. They and ε are means over polarisations. The film is free-standing and has that mean ε, and the sunlight is AM1.5G. The sphere is far smaller than the wavelength, and a value for a range is a mean over photon energy.", "The lowest plasmon is taken as the first energy at which ε₁ rises through zero with an ε₂ under 2, or under 5 if that zero is sharp. The strongest peak of energy loss can lie far higher. Over 8 eV ε₁ often grazes zero, so the plasmon can be many eV wide, and another zero could have counted. Its energy hasn't been tested against measurement."], "structure": {"cell": {"a": 4.135, "c": 10.256}, "sites": [["Y", "2a", 0, 0, 0], ["Ir", "4d", 0, 0.5, 0.25], ["Ge", "4e", 0, 0, 0.3787]], "relaxed_in": "r²SCAN", "starting_structure": "a calculated one from the Alexandria database"}, "values": {"unscreened_plasma_energy_of_free_electrons_eV": 4.34, "least_unscreened_plasma_energy_over_polarisations_eV": 3.59, "polarisation_of_plasmon_and_onset": "along c", "lowest_plasmon_eV": 17.29, "interband_onset_eV": null, "reflectance_percent": {"450 nm": 44, "550 nm": 43, "633 nm": 48, "650 nm": 49}, "permittivity_at_633_nm": {"ε1": 5.1, "ε2": 16}, "interband_ε2": {"0.5 eV": 22, "0.75 eV": 26, "1 eV": 27, "1.25 eV": 22, "1.5 eV": 15, "2 eV": 15, "3 eV": 12, "5 eV": 10}, "colour_CIELAB": {"L*": 72, "a*": 5, "b*": 1, "C*": 5}, "sunlight_absorbed_by_an_opaque_piece_percent": 48, "daylight_through_a_10_nm_film_percent": 32, "width_of_hyperbolic_range_eV": 0.0, "absorption_of_a_small_sphere_in_water_um2_per_um3": {"400 to 700 nm": 16, "700 to 1350 nm": 5.3}, "mean_interband_ε2_from_800_to_2500_nm": 23}, "ground_state": {"method": "r²SCAN", "program": "dft", "energy_above_hull_meV_per_atom": 12, "magnetic_order": "none"}, "notes_on_the_results": {"notes": ["The free electrons' plasma energy is 4.34 eV (3.6 across c and 5.5 along c). The plasmon is given for light polarised along c, where the crystal conducts best. That polarisation's ε₁ first rises through zero at 2.39 eV, but with an ε₂ of 6.9 that is too damped to count as a plasmon. The lowest zero that is sharp, or has little loss, is the plasmon at 17.29 eV.", "Up to 8 eV, the mean ε₂ of the transitions between bands has local peaks of 27 at 0.9 eV and 16 at 2.6 eV. For light polarised along c, the ε₂ of the transitions between bands is already over 1 at 0.3 eV, the lowest energy that is looked at, so no onset is given. A clear window, in which it stays under 1 just above the plasmon, is looked for only where the plasmon lies under 5 eV.", "At 633 nm, by axis, ε is 9.2 + 19i across c and −3.2 + 8.5i along c.", "The absorption of a small sphere of it in water has no strong, clear peak between 0.5 and 5 eV, but rises to 45 μm² per μm³ by 5 eV. The sphere's plasmon needs ε₁ near −3.5 and a small ε₂.", "From 0.69 eV to 2.39 eV, ε₁ is negative for one polarisation and positive for another, and that is the widest of several such stretches. But to count as hyperbolic it has to be larger in size than ε₂ in both, and no such range is 0.05 eV wide. Within that stretch it comes nearest at 1.04 eV, where ε is 14 + 18i across c and −36 + 45i along c."]}, "run_times": {"this_property": ["r²SCAN single point with independent-particle optics (5 atoms, 864 k-points, 79 bands, k·p interpolation between the k-points): 41 s on 4 vCPUs (AMD EPYC)."]}}